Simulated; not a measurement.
{"formula": "InS", "space_group": "I4/mmm", "property": "elastic stiffness", "method": {"name": "r²SCAN, from the stresses under small strains with the atoms relaxed, at 0 K", "program": "dft", "known_error": "In our tests of r²SCAN on semiconductors and insulators without moments, the bulk modulus was typically 6% from the measured one (167 crystals), and the shear modulus 4%, mostly too high (57)."}, "caution": "Some of these results are doubtful; see the notes after them.", "structure": {"cell": {"a": 3.98, "c": 11.274}, "sites": [["In", "4e", 0, 0, 0.1239], ["S", "4e", 0, 0, 0.3481]], "relaxed_in": "r²SCAN", "starting_structure": "a calculated one from the Materials Cloud three-dimensional crystals database, as copied in the data set Massive Atomic Diversity"}, "values": {"bulk_modulus_GPa": null, "shear_modulus_GPa": null, "young_modulus_GPa": null, "poisson_ratio": null, "elastically_stable": null, "elastic_constants_GPa": null, "density_g_per_cm3": 5.46}, "measured": ["Measured on InS (Pnnm): density 5.18 g/cm³."], "ground_state": {"method": "r²SCAN", "program": "dft", "energy_above_hull_meV_per_atom": 44, "magnetic_order": "none"}, "notes_on_the_results": {"notes": ["A strain of about 1% moves atoms by up to 0.32 Å, too far for the stresses to be taken as linear in it, so there are no reliable elastic constants. The crystal is very soft along that motion, or unstable. Atoms of the site In move furthest, one of them roughly along a, under the strain ε₂ = +1%, ε₅ = −1.5% (x along a and y in the plane of a and b).", "A linear fit to the stresses all the same gives, in GPa, C₁₁ = 33.1, C₁₂ = −76.4, C₁₃ = 44.9, C₃₃ = 136, C₄₄ = 29.0, C₆₆ = 47.3 (atoms relaxed under strains of about 1%, x along a and y in the plane of a and b). By those the crystal would be mechanically unstable. These numbers may be far off, and don't count as results.", "The remaining notes are on the crystal's structure and ground state.", "The crystal lies 44 meV per atom above another structure of this formula, one built by analogy with a form of InSe, in space group P6_3/mmc.", "Another structure of this formula, a measured one (COD 1540925) in space group Pnnm, lies 39 meV per atom below the crystal.", "In r²SCAN, a gap as narrow as this crystal's is often half the real one, or less."]}, "run_times": {"this_property": ["r²SCAN relaxation in a fixed cell for the elastic constants, 4 runs (4 atoms, 19×19×19 k-mesh): from 49 s (4 steps) to 6.3 min (14 steps) on 16 vCPUs (AMD EPYC), summing to 9.4 min."]}}